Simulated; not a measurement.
{"formula": "VPd9Ga2", "space_group": "P4/mmm", "property": "magnetic moments under pressure", "method": {"name": "r²SCAN, from cells of slightly less and more volume with the shape and atoms relaxed, at 0 K", "program": "dft", "known_error": "In our tests of r²SCAN on three strongly magnetic metals, the net moment's fall with pressure was within 12% of the measured one in two of them, but three times too small in YFe₂, and in 29 crystals whose d ln m/d ln V was 1 or more, another meta-GGA found no magnetic order in half, and typically differed by a factor of two in the rest."}, "notes": ["The remaining notes are on the crystal's structure and ground state.", "r²SCAN can give a metal moments that are too large, or that the real one lacks, and can choose the wrong order."], "values": {"log_moment_slope_with_log_volume": 3.2, "hydrostatic_bulk_modulus_GPa": 177}, "structure": {"cell": {"a": 3.875, "c": 11.654}, "sites": [["V", "1a", 0, 0, 0], ["Pd", "1c", 0.5, 0.5, 0], ["Pd", "2e", 0, 0.5, 0.5], ["Pd", "2h", 0.5, 0.5, 0.3313], ["Pd", "4i", 0, 0.5, 0.1631], ["Ga", "2g", 0, 0, 0.338]], "relaxed_in": "r²SCAN", "starting_structure": "a calculated one, made by putting other elements into a structure from the Materials Project or the Crystallography Open Database and relaxing it with the learned potential PET-OMat"}, "ground_state": {"method": "r²SCAN", "program": "dft", "energy_above_hull_meV_per_atom": 18, "magnetic_order": "antiferromagnetic"}, "notes_on_the_results": {"notes": ["With 2% less and more volume (steps of 0.02 in ln V), and the shape and atoms relaxed, in the same magnetic order, the pressure changes by +3.74 and −3.36 GPa, which is a bulk modulus of 177 GPa. Each 1% of volume changes a by 0.31% and c by 0.37%.", "The integral of the spin density's size, which is 0.15 μB per atom, changes by −6.85% when squeezed and by +5.97% when stretched, so d ln m/d ln V is 3.20."]}, "run_times": {"this_property": ["r²SCAN relaxation in a fixed cell, 5 runs (24 atoms, 294 k-points, spin-polarised): from 55 s (1 step) to 2.5 min (3 steps) on 16 vCPUs, summing to 8.8 min."]}}